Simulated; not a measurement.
{"material": "A free film of rock salt (Fm-3m) MgO with (110) faces, 10 layers of cations thick, at +2% biaxial strain, bare", "series": ["A free film of rock salt (Fm-3m) MgO with (110) faces, 10 layers of cations thick, bare. What changes is the strain."], "method": "Plane-wave PAW DFT in VASP 6.6.1, with static nuclei and a 600 eV cutoff, on a neutral periodic film of Mg10O10 with 14 Å of vacuum and a dipole correction. It was cut from the crystal's r²SCAN+rVV10 structure (indexed on a cell of 4.187, 4.187 and 4.187 Å at 90.0°, 90.0° and 90.0°), with a face of 3.020 × 4.271 Å at 90.0°. Energies are on a 5×2 k-mesh that is shifted off Γ. Levels are on a 6×4 one with Γ, which can miss a band's edge, and so are HSE06's energies, as differences from r²SCAN+rVV10's. One-shot HSE06 is HSE06's energy and levels on r²SCAN+rVV10's orbitals, without self-consistency. There is no vibrational energy, substrate or electrode. The learned potential PET-MAD, with an electrostatic term of ours, relaxed 129 arrangements of a face on 1 cut between the layers of cations, with the inside held, and then 10 whole films. With its steps, r²SCAN+rVV10 relaxed 1 structure. No larger cell was searched, and no other phase unless the film fell into it. Every atom was free, with no symmetry. The other functionals' values are single points on that structure and on its crystal's. By our own marks, a film keeps its phase if at most a twentieth of its middle layers' bonds break, as few are new, and as vectors they lie within 0.35 Å of the crystal's on average. A bond that moves by over 1.2 Å counts as broken.", "known_errors": ["r²SCAN+rVV10's bare surface energies, as means over Wulff shapes, against 17 measured on oxides, nearly all by calorimetry on powders: 28% off on average (our mark is 25%), and 7 are too large in size; the changes between them are 79% off (mark 50%), and 37 of 49 go the right way. This missed our marks. The measurements disagree too: monoclinic ZrO2 has 3.45 J/m² by its heat of solution (Radha et al., 2009), and 1.93 by that of adsorbing water (Drazin and Castro, 2015).", "r²SCAN+rVV10's shifts of the outer atoms, against 18 from diffraction on TiO2, Al2O3, MgO and ZnO: 64% off on average (our mark is 40%), and 12 are too large in size; 16 of 18 have the right sign. This missed our marks.", "The crystals' ionisation energies in HSE06, one-shot or self-consistent, against 9 from photoemission on oxides and GaN: 7% off on average (our mark is 10%), and 3 are too large in size; the changes between them are 71% off (mark 50%), and 24 of 27 go the right way. This missed our marks.", "A search with twice the effort, from another seed, found a lower form, by over 0.02 J/m², in 0 of 40 bare films that keep their phase. The largest gain was 0.00 J/m², or 0% of their mean surface energy.", "The records give the forms so found, but a film with no such start may have missed as much.", "In PBEsol, Quantum ESPRESSO's energies for each area differ from VASP's by 1.1% on average, in 82 of our bare films.", "On average over the 12 of our bare MgO films that had both, one-shot HSE06 differs from self-consistent HSE06 by 0.3% in the energy for each area, +0.18 eV (+3.1%) in the ionisation energy and +0.05 eV (+1.3%) in the gap."], "thickness_at_the_crystal's_density_nm": 1.47, "r²SCAN+rVV10_phase": "Of the 36 bonds that its middle has as cut, it has broken 0, and it has made 0 new. As vectors they lie 0.02 Å from the crystal's. The coordination there is 6.0. So it keeps its phase.", "energies": {"about": "The film's energy over that of its crystal under the same strain, for the area of its two faces, so it's their mean.", "surface_energy_J_per_m2": {"r²SCAN+rVV10": 2.631, "r²SCAN": 2.454, "PBEsol": 2.312, "LDA": 2.478, "one-shot HSE06": 2.35, "spread_as_percent_of_the_main_value": 12}, "the_compound's_usual_phase": "rock salt (Fm-3m)", "the_film's_energy_over_that_phase's_crystal_meV_per_cation": {"r²SCAN+rVV10": 442.0, "r²SCAN": 409.7, "PBEsol": 379.3, "LDA": 427.6, "one-shot HSE06": 391.0}, "its_own_crystal's_part_of_that_meV_per_cation": {"r²SCAN+rVV10": 18.4, "r²SCAN": 14.7, "PBEsol": 7.1, "LDA": 28.6, "one-shot HSE06": 12.6}}, "r²SCAN+rVV10_stress": {"about": "The film's stress beyond its crystal's, as the mean of its two faces. It's positive where a face would shrink, and x is along the cell's first axis.", "surface_stress_N_per_m": {"xx": -5.22, "yy": 6.35, "xy": 0.0}, "the_crystal's_own_GPa": {"xx": 8.53, "yy": 6.94, "xy": 0.0}}, "levels_eV": {"the_top's_vacuum_over_the_bottom's": {"r²SCAN+rVV10": 0.0, "r²SCAN": 0.0, "PBEsol": 0.0, "LDA": 0.0}, "about_the_edges": "Against the vacuum beside each face. The film's own edges are its last filled and first empty levels, wherever in the film they lie. The crystal's edges are those of the bulk, placed by the mean potential at the middle layers' cations, so they leave out surface states and confinement.", "the_film's_own_edges": {"r²SCAN+rVV10": {"top": {"ionisation_energy": 4.97, "electron_affinity": 2.28}, "bottom": {"ionisation_energy": 4.97, "electron_affinity": 2.28}, "gap": 2.69}, "one-shot HSE06": {"top": {"ionisation_energy": 5.81, "electron_affinity": 2.19}, "bottom": {"ionisation_energy": 5.81, "electron_affinity": 2.19}, "gap": 3.61}}, "the_crystal's_edges": {"r²SCAN+rVV10": {"top": {"ionisation_energy": 5.73, "electron_affinity": 0.42}, "bottom": {"ionisation_energy": 5.73, "electron_affinity": 0.42}, "gap": 5.31}, "one-shot HSE06": {"top": {"ionisation_energy": 6.51, "electron_affinity": 0.36}, "bottom": {"ionisation_energy": 6.51, "electron_affinity": 0.36}, "gap": 6.15}}}, "r²SCAN+rVV10_structure": {"about": "Coordinations are Hoppe's effective ones, with their weighted bond lengths. An anion's charge is Bader's, with its hydrogens'. A face's anions are those down to 1.2 Å under its outer layer of cations.", "space_group_within_0.05_A": "Pmmn", "its_cut_leaves_two_like_faces": true, "the_crystal": {"coordination": 6.0, "bond_A": 2.116, "bader_charge_e": 1.68, "anions": ["1 O on 6 cations at 2.12 Å, -1.68 e"]}, "layers_of_cations_from_the_top": {"coordination": [3.8, 5.8, 6.0, 6.0, 6.0, 6.0, 6.0, 6.0, 5.8, 3.8], "bond_A": [2.053, 2.094, 2.119, 2.113, 2.116, 2.116, 2.113, 2.119, 2.094, 2.053], "bader_charge_e": [1.66, 1.67, 1.68, 1.67, 1.67, 1.67, 1.67, 1.68, 1.67, 1.66]}, "spacings_between_them_A": [1.248, 1.582, 1.425, 1.49, 1.453, 1.49, 1.425, 1.582, 1.249], "their_changes_from_the_crystal's_percent": [-15.0, 7.7, -3.0, 1.4, -1.1, 1.4, -3.0, 7.7, -15.0], "each_face's_anions_and_any_foreign_ones_inside": {"top": ["1 O on 4 cations at 2.08 Å, -1.64 e"], "bottom": ["1 O on 4 cations at 2.08 Å, -1.64 e"]}, "cell_A": [[3.02, 0.0, 0.0], [0.0, 4.271, 0.0], [0.0, 0.0, 27.1]], "fractional_positions": {"O": "0.9962 0.4968 0.7419; 0.4962 0.9968 0.6905; 0.9956 0.4969 0.6352; 0.4954 0.9970 0.5814; 0.9951 0.4970 0.5270; 0.4952 0.9970 0.4729; 0.9955 0.4970 0.4186; 0.4957 0.9969 0.3648; 0.9963 0.4969 0.3095; 0.4964 0.9968 0.2581", "Mg": "0.9963 0.9970 0.7388; 0.4962 0.4970 0.6928; 0.9958 0.9971 0.6344; 0.4953 0.4971 0.5818; 0.9951 0.9971 0.5268; 0.4951 0.4971 0.4732; 0.9954 0.9971 0.4182; 0.4959 0.4971 0.3656; 0.9964 0.9970 0.3072; 0.4964 0.4970 0.2612"}}, "run_times": ["a crystal's r²SCAN+rVV10 relaxation in VASP, with steps from PET-MAD, 2 runs (2 atoms): 89 to 93 s each on 8 vCPUs (AMD EPYC).", "a search of the faces with the learned potential PET-MAD, 2 runs (20 atoms): 58 to 64 s each on 16 vCPUs (AMD EPYC).", "a film's r²SCAN+rVV10 relaxation in VASP, with steps from PET-MAD (20 atoms): 337 s on 16 vCPUs (Intel Xeon).", "a film's single points in VASP, in r²SCAN+rVV10, r²SCAN, PBEsol and the LDA, with Bader's charges by critic2 (20 atoms): 214 s on 16 vCPUs (AMD EPYC).", "a film's one-shot HSE06 single point in VASP, after one in r²SCAN+rVV10 (20 atoms): 280 s on 16 vCPUs (Intel Xeon).", "a crystal's single points in VASP, in r²SCAN+rVV10, r²SCAN, PBEsol and the LDA, with Bader's charges by critic2, 3 runs (2 atoms): 75 to 153 s each on 8 vCPUs (AMD EPYC, Intel Xeon).", "a crystal's one-shot HSE06 single point in VASP, after one in r²SCAN+rVV10, 3 runs (2 atoms): 71 to 111 s each on 8 vCPUs (AMD EPYC, Intel Xeon)."]}